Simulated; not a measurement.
{"series": "A free film of a compound in the phase antipolar orthorhombic (Pbca) with (100) faces, 7 layers of cations thick, at its crystal's own lattice, bare", "what_changes": "the compound", "about": "These values are gathered from the members' own records, and the series may have further members that aren't given here. A pair of members is compared in the methods that have both. The methods disagree on it if two put it in opposite orders, each by more than any stated margin, and it's otherwise too close to tell if one is within that margin. Signs are counted likewise. A percentage is null where the mean size is within the margin. Agreement between methods doesn't show that they're right.", "quantities": [{"quantity": "the mean surface energy of its two faces, in J/m²", "methods_and_checks": ["Single points, in VASP unless another code is named, on r²SCAN+rVV10 structures that the learned potential PET-MAD searched, at 0 K with static nuclei. One-shot HSE06 is HSE06's energy and levels on r²SCAN+rVV10's orbitals, without self-consistency. r²SCAN+rVV10's bare surface energies, as means over Wulff shapes, against 17 measured on oxides, nearly all by calorimetry on powders: 28% off on average (our mark is 25%), and 7 are too large in size; the changes between them are 79% off (mark 50%), and 37 of 49 go the right way. This missed our marks. The measurements disagree too: monoclinic ZrO2 has 3.45 J/m² by its heat of solution (Radha et al., 2009), and 1.93 by that of adsorbing water (Drazin and Castro, 2015). r²SCAN+rVV10's shifts of the outer atoms, against 18 from diffraction on TiO2, Al2O3, MgO and ZnO: 64% off on average (our mark is 40%), and 12 are too large in size; 16 of 18 have the right sign. This missed our marks. A search with twice the effort, from another seed, found a lower form, by over 0.02 J/m², in 0 of 40 bare films that keep their phase. The largest gain was 0.00 J/m², or 0% of their mean surface energy. The records give the forms so found, but a film with no such start may have missed as much."], "members": [{"member": "HfO2", "note": "Its cut leaves two unlike faces.", "r²SCAN+rVV10": 2.437, "r²SCAN": 2.14, "PBEsol": 2.021, "LDA": 2.313, "one-shot HSE06": 1.965, "HSE06": 1.958}, {"member": "ZrO2", "note": "Its cut leaves two unlike faces.", "r²SCAN+rVV10": 2.181, "r²SCAN": 1.908, "PBEsol": 1.812, "LDA": 2.104, "one-shot HSE06": 1.778, "HSE06": 1.776}, {"member": "Hf0.5Zr0.5O2", "note": "Its cut leaves two unlike faces.", "r²SCAN+rVV10": 2.288, "r²SCAN": 2.004, "PBEsol": 1.901, "LDA": 2.19, "one-shot HSE06": 1.854, "HSE06": 1.849}], "agreement": {"margin": 0.02, "all methods": {"on_each_member's_sign": {"agree": 3, "disagree": 0}, "on_each_pair's_order": {"agree": 3, "disagree": 0}}, "r²SCAN against r²SCAN+rVV10": {"on_each_member's_sign": {"agree": 3, "disagree": 0}, "on_each_pair's_order": {"agree": 3, "disagree": 0}, "mean_difference": -0.285, "mean_absolute_difference_as_percent_of_the_mean_size": 12.4, "mean_absolute_difference_in_changes_between_members_as_percent_of_their_mean_size": 9.4}, "PBEsol against r²SCAN+rVV10": {"on_each_member's_sign": {"agree": 3, "disagree": 0}, "on_each_pair's_order": {"agree": 3, "disagree": 0}, "mean_difference": -0.391, "mean_absolute_difference_as_percent_of_the_mean_size": 17.0, "mean_absolute_difference_in_changes_between_members_as_percent_of_their_mean_size": 18.4}, "LDA against r²SCAN+rVV10": {"on_each_member's_sign": {"agree": 3, "disagree": 0}, "on_each_pair's_order": {"agree": 3, "disagree": 0}, "mean_difference": -0.0997, "mean_absolute_difference_as_percent_of_the_mean_size": 4.3, "mean_absolute_difference_in_changes_between_members_as_percent_of_their_mean_size": 18.4}, "one-shot HSE06 against r²SCAN+rVV10": {"on_each_member's_sign": {"agree": 3, "disagree": 0}, "on_each_pair's_order": {"agree": 3, "disagree": 0}, "mean_difference": -0.436, "mean_absolute_difference_as_percent_of_the_mean_size": 19.0, "mean_absolute_difference_in_changes_between_members_as_percent_of_their_mean_size": 27.0}, "HSE06 against r²SCAN+rVV10": {"on_each_member's_sign": {"agree": 3, "disagree": 0}, "on_each_pair's_order": {"agree": 3, "disagree": 0}, "mean_difference": -0.441, "mean_absolute_difference_as_percent_of_the_mean_size": 19.2, "mean_absolute_difference_in_changes_between_members_as_percent_of_their_mean_size": 28.9}}}, {"quantity": "the film's energy over the compound's usual crystal, in meV per cation", "methods_and_checks": ["Single points, in VASP unless another code is named, on r²SCAN+rVV10 structures that the learned potential PET-MAD searched, at 0 K with static nuclei. One-shot HSE06 is HSE06's energy and levels on r²SCAN+rVV10's orbitals, without self-consistency. r²SCAN+rVV10's bare surface energies, as means over Wulff shapes, against 17 measured on oxides, nearly all by calorimetry on powders: 28% off on average (our mark is 25%), and 7 are too large in size; the changes between them are 79% off (mark 50%), and 37 of 49 go the right way. This missed our marks. The measurements disagree too: monoclinic ZrO2 has 3.45 J/m² by its heat of solution (Radha et al., 2009), and 1.93 by that of adsorbing water (Drazin and Castro, 2015). r²SCAN+rVV10's shifts of the outer atoms, against 18 from diffraction on TiO2, Al2O3, MgO and ZnO: 64% off on average (our mark is 40%), and 12 are too large in size; 16 of 18 have the right sign. This missed our marks. A search with twice the effort, from another seed, found a lower form, by over 0.02 J/m², in 0 of 40 bare films that keep their phase. The largest gain was 0.00 J/m², or 0% of their mean surface energy. The records give the forms so found, but a film with no such start may have missed as much."], "members": [{"member": "HfO2", "note": "Its cut leaves two unlike faces.", "r²SCAN+rVV10": 595.4, "r²SCAN": 545.8, "PBEsol": 516.2, "LDA": 571.2, "one-shot HSE06": 517.7, "HSE06": 516.8}, {"member": "ZrO2", "note": "Its cut leaves two unlike faces.", "r²SCAN+rVV10": 541.5, "r²SCAN": 495.2, "PBEsol": 473.4, "LDA": 528.6, "one-shot HSE06": 478.8, "HSE06": 478.9}, {"member": "Hf0.5Zr0.5O2", "note": "Its cut leaves two unlike faces.", "r²SCAN+rVV10": 562.8, "r²SCAN": 515.0, "PBEsol": 490.4, "LDA": 544.7, "one-shot HSE06": 493.3, "HSE06": 492.7}], "agreement": {"margin": 3.0, "all methods": {"on_each_member's_sign": {"agree": 3, "disagree": 0}, "on_each_pair's_order": {"agree": 3, "disagree": 0}}, "r²SCAN against r²SCAN+rVV10": {"on_each_member's_sign": {"agree": 3, "disagree": 0}, "on_each_pair's_order": {"agree": 3, "disagree": 0}, "mean_difference": -47.9, "mean_absolute_difference_as_percent_of_the_mean_size": 8.5, "mean_absolute_difference_in_changes_between_members_as_percent_of_their_mean_size": 6.1}, "PBEsol against r²SCAN+rVV10": {"on_each_member's_sign": {"agree": 3, "disagree": 0}, "on_each_pair's_order": {"agree": 3, "disagree": 0}, "mean_difference": -73.2, "mean_absolute_difference_as_percent_of_the_mean_size": 12.9, "mean_absolute_difference_in_changes_between_members_as_percent_of_their_mean_size": 20.6}, "LDA against r²SCAN+rVV10": {"on_each_member's_sign": {"agree": 3, "disagree": 0}, "on_each_pair's_order": {"agree": 3, "disagree": 0}, "mean_difference": -18.4, "mean_absolute_difference_as_percent_of_the_mean_size": 3.2, "mean_absolute_difference_in_changes_between_members_as_percent_of_their_mean_size": 21.0}, "one-shot HSE06 against r²SCAN+rVV10": {"on_each_member's_sign": {"agree": 3, "disagree": 0}, "on_each_pair's_order": {"agree": 3, "disagree": 0}, "mean_difference": -70.0, "mean_absolute_difference_as_percent_of_the_mean_size": 12.3, "mean_absolute_difference_in_changes_between_members_as_percent_of_their_mean_size": 27.8}, "HSE06 against r²SCAN+rVV10": {"on_each_member's_sign": {"agree": 3, "disagree": 0}, "on_each_pair's_order": {"agree": 3, "disagree": 0}, "mean_difference": -70.4, "mean_absolute_difference_as_percent_of_the_mean_size": 12.4, "mean_absolute_difference_in_changes_between_members_as_percent_of_their_mean_size": 29.7}}}, {"quantity": "the film's gap, in eV", "methods_and_checks": ["Single points, in VASP unless another code is named, on r²SCAN+rVV10 structures that the learned potential PET-MAD searched, at 0 K with static nuclei. One-shot HSE06 is HSE06's energy and levels on r²SCAN+rVV10's orbitals, without self-consistency. The crystals' ionisation energies in HSE06, one-shot or self-consistent, against 9 from photoemission on oxides and GaN: 7% off on average (our mark is 10%), and 3 are too large in size; the changes between them are 71% off (mark 50%), and 24 of 27 go the right way. This missed our marks. A search with twice the effort, from another seed, found a lower form, by over 0.02 J/m², in 0 of 40 bare films that keep their phase. The largest gain was 0.00 J/m², or 0% of their mean surface energy. The records give the forms so found, but a film with no such start may have missed as much. One-shot gaps are wider than self-consistent ones by 10% in TiO2, 32% in CeO2, and within 5% of them in our other compounds that had both."], "members": [{"member": "HfO2", "note": "Its cut leaves two unlike faces.", "r²SCAN+rVV10": 4.1, "one-shot HSE06": 5.33, "HSE06": 5.19}, {"member": "ZrO2", "note": "Its cut leaves two unlike faces.", "r²SCAN+rVV10": 3.86, "one-shot HSE06": 5.07, "HSE06": 4.95}, {"member": "Hf0.5Zr0.5O2", "note": "Its cut leaves two unlike faces.", "r²SCAN+rVV10": 3.93, "one-shot HSE06": 5.16, "HSE06": 5.04}], "agreement": {"margin": 0.05, "all methods": {"on_each_member's_sign": {"agree": 3, "disagree": 0}, "on_each_pair's_order": {"agree": 3, "disagree": 0}}, "one-shot HSE06 against r²SCAN+rVV10": {"on_each_member's_sign": {"agree": 3, "disagree": 0}, "on_each_pair's_order": {"agree": 3, "disagree": 0}, "mean_difference": 1.22, "mean_absolute_difference_as_percent_of_the_mean_size": 30.9, "mean_absolute_difference_in_changes_between_members_as_percent_of_their_mean_size": 8.3}, "HSE06 against r²SCAN+rVV10": {"on_each_member's_sign": {"agree": 3, "disagree": 0}, "on_each_pair's_order": {"agree": 3, "disagree": 0}, "mean_difference": 1.1, "mean_absolute_difference_as_percent_of_the_mean_size": 27.7, "mean_absolute_difference_in_changes_between_members_as_percent_of_their_mean_size": 8.3}}}, {"quantity": "the crystal's ionisation energy through the film's faces, as their mean, in eV", "methods_and_checks": ["Single points, in VASP unless another code is named, on r²SCAN+rVV10 structures that the learned potential PET-MAD searched, at 0 K with static nuclei. One-shot HSE06 is HSE06's energy and levels on r²SCAN+rVV10's orbitals, without self-consistency. The crystals' ionisation energies in HSE06, one-shot or self-consistent, against 9 from photoemission on oxides and GaN: 7% off on average (our mark is 10%), and 3 are too large in size; the changes between them are 71% off (mark 50%), and 24 of 27 go the right way. This missed our marks. A search with twice the effort, from another seed, found a lower form, by over 0.02 J/m², in 0 of 40 bare films that keep their phase. The largest gain was 0.00 J/m², or 0% of their mean surface energy. The records give the forms so found, but a film with no such start may have missed as much. One-shot gaps are wider than self-consistent ones by 10% in TiO2, 32% in CeO2, and within 5% of them in our other compounds that had both."], "members": [{"member": "HfO2", "note": "Its cut leaves two unlike faces.", "r²SCAN+rVV10": 7.99, "one-shot HSE06": 8.75, "HSE06": 8.74}, {"member": "ZrO2", "note": "Its cut leaves two unlike faces.", "r²SCAN+rVV10": 7.76, "one-shot HSE06": 8.52, "HSE06": 8.51}, {"member": "Hf0.5Zr0.5O2", "note": "Its cut leaves two unlike faces.", "r²SCAN+rVV10": 7.83, "one-shot HSE06": 8.58, "HSE06": 8.58}], "agreement": {"margin": 0.05, "all methods": {"on_each_member's_sign": {"agree": 3, "disagree": 0}, "on_each_pair's_order": {"agree": 3, "disagree": 0}}, "one-shot HSE06 against r²SCAN+rVV10": {"on_each_member's_sign": {"agree": 3, "disagree": 0}, "on_each_pair's_order": {"agree": 3, "disagree": 0}, "mean_difference": 0.757, "mean_absolute_difference_as_percent_of_the_mean_size": 9.6, "mean_absolute_difference_in_changes_between_members_as_percent_of_their_mean_size": 4.3}, "HSE06 against r²SCAN+rVV10": {"on_each_member's_sign": {"agree": 3, "disagree": 0}, "on_each_pair's_order": {"agree": 3, "disagree": 0}, "mean_difference": 0.75, "mean_absolute_difference_as_percent_of_the_mean_size": 9.5, "mean_absolute_difference_in_changes_between_members_as_percent_of_their_mean_size": 0.0}}}, {"quantity": "the mean surface stress, in N/m", "methods_and_checks": ["Single points, in VASP unless another code is named, on r²SCAN+rVV10 structures that the learned potential PET-MAD searched, at 0 K with static nuclei. One-shot HSE06 is HSE06's energy and levels on r²SCAN+rVV10's orbitals, without self-consistency. It hasn't been checked against measurements. A search with twice the effort, from another seed, found a lower form, by over 0.02 J/m², in 0 of 40 bare films that keep their phase. The largest gain was 0.00 J/m², or 0% of their mean surface energy. The records give the forms so found, but a film with no such start may have missed as much."], "members": [{"member": "HfO2", "note": "Its cut leaves two unlike faces.", "r²SCAN+rVV10": 1.72}, {"member": "ZrO2", "note": "Its cut leaves two unlike faces.", "r²SCAN+rVV10": 1.63}, {"member": "Hf0.5Zr0.5O2", "note": "Its cut leaves two unlike faces.", "r²SCAN+rVV10": 1.58}]}]}